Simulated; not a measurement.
{"formula": "Sr2PdAl4Si3", "space_group": "P-4m2", "property": "optical response and colour of a metal", "method": {"name": "r²SCAN", "program": "dft", "known_error": "In our tests on 21 metals, its reflectance near 633 nm missed the measured one by 4 percentage points in the median, but by 19 to 28 in copper, TiN and AuAl₂, and in an earlier test by 38 in VN."}, "notes": ["The spectrum is that of independent particles, without local fields or spin–orbit coupling. The free electrons' damping isn't calculated, but taken as 0.1 eV. The transitions between bands are smeared by 0.1 eV, and their lifetimes, which would smooth peaks and dips, are left out.", "A reflectance is a flat surface's at normal incidence, and the colour is that of its mirror reflection in daylight. They and ε are means over polarisations. The film is free-standing and has that mean ε, and the sunlight is AM1.5G. The sphere is far smaller than the wavelength, and a value for a range is a mean over photon energy. The dip is the lowest clear local minimum from 390 to 750 nm, and its place is only rough.", "The lowest plasmon is taken as the first energy at which ε₁ rises through zero with an ε₂ under 2, or under 5 if that zero is sharp. The strongest peak of energy loss can lie far higher. Over 8 eV ε₁ often grazes zero, so the plasmon can be many eV wide, and another zero could have counted. Its energy hasn't been tested against measurement."], "values": {"unscreened_plasma_energy_of_free_electrons_eV": 3.69, "least_unscreened_plasma_energy_over_polarisations_eV": 1.14, "polarisation_of_plasmon_and_onset": "across c", "lowest_plasmon_eV": 13.67, "interband_onset_eV": null, "reflectance_percent": {"450 nm": 56, "550 nm": 49, "633 nm": 53, "650 nm": 53}, "permittivity_at_633_nm": {"ε1": 0.96, "ε2": 18}, "dip_in_reflectance": {"wavelength_nm": 520, "reflectance_percent": 46}, "interband_ε2": {"0.5 eV": 80, "0.75 eV": 32, "1 eV": 28, "1.25 eV": 27, "1.5 eV": 25, "2 eV": 18, "3 eV": 16, "5 eV": 7.8}, "colour_CIELAB": {"L*": 76, "a*": 6, "b*": -4, "C*": 7}, "sunlight_absorbed_by_an_opaque_piece_percent": 41, "daylight_through_a_10_nm_film_percent": 27, "width_of_hyperbolic_range_eV": 0.16, "absorption_of_a_small_sphere_in_water_um2_per_um3": {"400 to 700 nm": 14, "700 to 1350 nm": 4.8}, "mean_interband_ε2_from_800_to_2500_nm": 33}, "structure": {"cell": {"a": 4.382, "c": 10.451}, "sites": [["Sr", "2g", 0, 0.5, 0.2439], ["Pd", "1a", 0, 0, 0], ["Al", "1c", 0.5, 0.5, 0.5], ["Al", "1d", 0, 0, 0.5], ["Al", "2g", 0, 0.5, 0.8781], ["Si", "1b", 0.5, 0.5, 0], ["Si", "2g", 0, 0.5, 0.6291]], "relaxed_in": "r²SCAN", "starting_structure": "a calculated one from the Alexandria database"}, "ground_state": {"method": "r²SCAN", "program": "dft", "energy_above_hull_meV_per_atom": 95, "magnetic_order": "none"}, "notes_on_the_results": {"notes": ["The free electrons' plasma energy is 3.69 eV (4.4 across c and 1.1 along c). The plasmon is given for light polarised across c, where the crystal conducts best. That polarisation's ε₁ first rises through zero at 2.27 eV, but with an ε₂ of 13 that is too damped to count as a plasmon. The lowest zero that is sharp, or has little loss, is the plasmon at 13.67 eV.", "Up to 8 eV, the mean ε₂ of the transitions between bands has a local peak of 22 at 2.7 eV. For light polarised across c, the ε₂ of the transitions between bands is already over 1 at 0.3 eV, the lowest energy that is looked at, so no onset is given. A clear window, in which it stays under 1 just above the plasmon, is looked for only where the plasmon lies under 5 eV.", "At 633 nm, by axis, ε is −2.8 + 15i across c and 8.5 + 24i along c.", "Between 0.5 and 5 eV, a small sphere of it in water absorbs with its most prominent peak at 2.32 eV, where its cross-section for each volume is 15 μm² per μm³ and ε is 1.1 + 13i for the polarisation that absorbs most. By 5 eV that cross-section has risen further, to 66. The sphere's plasmon needs ε₁ near −3.5 and a small ε₂.", "From 0.60 eV to 0.76 eV the crystal is hyperbolic: ε₁ is negative for one polarisation and positive for another, and in both larger in size than ε₂. The loss matters least at 0.68 eV, where ε is −61 + 53i across c and 29 + 20i along c. Its lower end is set by the negative ε₁, and just beyond it ε is −81 + 84i across c. Its upper end is set by the negative ε₁, and just beyond it ε is −40 + 41i across c."]}, "run_times": {"this_property": ["r²SCAN single point with independent-particle optics (10 atoms, 294 k-points, 147-point k-mesh for the optics, 106 bands, k·p interpolation between the k-points): 84 s on 4 vCPUs (Intel Xeon)."]}}